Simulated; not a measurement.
{"material": "amorphous SiO₂/largely crystalline HfO₂ with an oxide layer of 50% Tc and 50% Y, at 3.6×10¹⁴ cations/cm²", "family": "thinner and thicker dipole layers between amorphous silica and largely crystalline hafnia", "design": {"dopant": "Tc", "codopant": "Y", "share": 50, "cations": 4}, "added_cations_1e14_per_cm2": {"Tc": 1.81, "Y": 1.81}, "method": "Learned potentials made this structure. NEP89 quenched the two films, and PET-MAD relaxed them, and then, with every mass set to 25 u, melted the middle of the stack at 5000 K, held it at 3200 K for 4.5 ps, cooled it to 1400 K in 9 ps and then to 100 K, and relaxed it. r²SCAN at 500 eV (PAW, Γ point, dipole correction) then relaxed it for up to 12 steps, towards 0.12 eV/Å. Atoms tagged 0 stayed where the potentials put them, and those tagged 2 moved as one body. The undoped stacks' and crystalline oxides' values were calculated beforehand in the DFT code, with the same PAW files. A threshold shift is the vacuum step of a blank, which is the same stack with a layer of HfO₂, less this stack's. In trials with Tc alone, at eight cations a cell, no chain of bonds joined the silica to the hafnia in 8 of 11 cells. The shift of such a cell is that of two separate faces with the oxide between them, and not of a bonded gate stack. The blank's layer has as many cations as this one. What HSE06 adds to the blank is taken from a blank with eight. No cell was tested for whether bonds still join the silica to the hafnia.", "check_against_measurements": "At this dose the method failed its check. With La, Al and Y, mean shifts from the blank were 0.165 V off, where predicting no shift gives 0.166, though the three came out in the measured order. From the stack with no layer, which wasn't the check's zero, they were 0.05 V off. The measured values were interpolated or scaled from other doses, and the other elements and quantities are unchecked at this one. No measured shift was compared for Tc. Measured with Y alone, in other stacks: −0.14 V for 0.1 nm of its oxide, and −0.22 V for 0.7 nm (Zheng et al., IEEE Transactions on Electron Devices, 2022).", "limits": "There is no silicon channel, gate metal or fixed charge, and the layer was put at the interface by hand. The potentials have no explicit long-range electrostatics. PET-MAD's energies favour large dipoles more than r²SCAN's do, so it probably exaggerates differences between layers. The slab's free faces can set its gap. The melt's height is fixed by an assumed volume for each oxide, which the added thickness mostly repeats.", "note": "This is one small glass. Its step scatters from glass to glass by 0.6 to 1.2 V, depending on the layer, so only the mean of many is a prediction. A state's shares are as the DFT code divides it among the atoms, and another division would give other shares.", "zero_of_the_shifts": "The blank only adds HfO₂ to HfO₂, which should shift nothing, yet its vacuum step lies 0.21 ± 0.05 V from that of the stack with no layer, for an unknown cause. So the zero of these shifts is unsure by about that much, and those from the blank were mostly more negative than the measured ones.", "threshold_shift_of_all_cells_V": {"mean": -0.266, "standard_error": 0.083, "cells": 114, "mean_from_the_stack_with_no_layer": -0.044}, "r2SCAN": {"vacuum_step_hafnia_less_silica_eV": -0.996, "slab_gap_eV": 1.132, "highest_filled_state_shares": {"Si": 0.0, "O": 0.95, "Hf": 0.05, "Y": 0.0, "Tc": 0.0}, "lowest_empty_state_shares": {"Si": 0.01, "O": 0.48, "Hf": 0.02, "Y": 0.0, "Tc": 0.49}, "threshold_shift_V": -1.168, "largest_force_left_eV_per_angstrom": 0.096, "dopants": {"Tc": {"effective_coordination_number": 4.46, "oxygen_bond_angstrom": 1.771, "share_of_its_oxygens_on_Si": 0.3, "share_of_its_oxygens_on_Hf": 0.4}, "Y": {"effective_coordination_number": 5.13, "oxygen_bond_angstrom": 2.239, "share_of_its_oxygens_on_Si": 0.0, "share_of_its_oxygens_on_Hf": 0.8}}, "Si_O_Si_bridges": 45, "oxygens_on_one_Si": 6, "O_O_bonds": 0}, "structure_from_the_learned_potentials": {"cell_angstrom": [10.5, 10.5, 29.0], "elements": "Si Si O O Si O Si O O O O O Si O O O Si O O O O Si O O Si O O O O O Si O O O O O O Si O O Si O O O Si O O O O O O Si O Si O O O Si O Si Si O Si Si Si Si Si O Si O Si O O O O Hf O Hf O O Hf O O Hf Hf Hf O Hf Hf O Hf O O O O O O O O Hf Hf O O O Hf Hf O Hf O O O O O Hf O O Hf Hf O O O Hf O O O O O Hf O O O Hf Hf O O O O Hf Hf Hf O O O O Y O O O Tc O O O O O O Tc Y O", "tags": "11101100101010010100111100111001100011101110011100100000011110100000011022212222111112112111122221212221221222112112221111211121112221221121212111111111111111", "positions_angstrom": [[9.983, 7.231, 11.752], [10.019, 4.397, 11.455], [9.522, 7.508, 10.214], [8.092, 8.083, 7.895], [0.184, 2.739, 9.18], [8.724, 7.209, 12.755], [3.524, 4.917, 7.92], [3.116, 3.634, 6.976], [2.058, 9.373, 10.432], [4.098, 6.416, 5.428], [4.229, 3.039, 11.559], [0.769, 2.7, 5.999], [1.515, 9.584, 11.95], [2.774, 8.664, 6.398], [2.64, 6.227, 7.561], [7.466, 1.378, 9.953], [5.498, 5.743, 6.06], [0.254, 4.101, 10.04], [1.29, 6.825, 5.472], [4.812, 10.078, 5.992], [4.637, 8.534, 10.297], [4.75, 3.544, 10.111], [0.242, 5.778, 11.946], [3.941, 0.496, 10.938], [6.309, 0.128, 6.186], [5.06, 5.32, 7.567], [7.128, 6.002, 14.44], [5.453, 7.885, 12.748], [3.563, 4.449, 9.463], [6.863, 2.955, 7.63], [2.055, 2.389, 6.955], [5.121, 2.229, 9.226], [2.798, 9.438, 12.94], [10.346, 6.828, 7.814], [1.585, 2.335, 8.513], [8.13, 5.674, 8.908], [0.794, 0.509, 12.272], [7.267, 0.57, 11.367], [6.068, 1.267, 12.214], [6.619, 6.899, 6.004], [10.094, 1.47, 11.753], [10.233, 1.533, 10.138], [6.698, 6.876, 10.7], [3.594, 10.123, 8.427], [2.75, 7.057, 6.167], [8.433, 4.77, 11.307], [6.109, 4.394, 10.249], [6.922, 9.503, 11.126], [6.418, 1.572, 5.427], [9.166, 7.465, 5.573], [8.683, 0.778, 12.121], [3.431, 10.082, 6.821], [10.021, 4.987, 6.062], [7.791, 7.989, 6.287], [2.642, 0.963, 6.457], [6.151, 4.342, 5.453], [6.517, 0.387, 7.771], [5.939, 8.202, 11.236], [0.504, 8.368, 12.253], [3.587, 9.737, 9.992], [4.472, 1.519, 12.06], [9.66, 3.036, 7.982], [7.32, 5.432, 10.307], [9.029, 7.041, 8.734], [10.364, 6.546, 6.202], [6.956, 3.012, 5.996], [6.589, 1.735, 8.657], [8.534, 3.008, 5.6], [9.867, 3.431, 6.408], [10.16, 3.01, 12.314], [8.635, 6.609, 14.29], [7.341, 9.453, 5.734], [5.928, 7.472, 23.567], [8.321, 9.221, 21.559], [3.121, 0.472, 23.514], [1.425, 5.559, 14.911], [5.599, 2.222, 21.756], [9.738, 0.468, 22.045], [5.928, 0.473, 23.567], [3.071, 9.223, 21.557], [3.291, 7.345, 16.842], [2.199, 7.244, 18.62], [3.582, 6.211, 15.041], [5.428, 7.055, 14.509], [0.289, 3.705, 17.955], [7.072, 9.221, 23.144], [6.306, 9.628, 18.908], [7.89, 2.456, 19.424], [4.486, 7.472, 22.04], [0.826, 2.106, 16.778], [0.302, 7.659, 17.968], [1.95, 0.148, 15.373], [8.944, 0.474, 19.683], [5.599, 5.721, 21.755], [3.07, 2.223, 21.558], [0.679, 0.469, 23.57], [3.07, 5.725, 21.558], [7.058, 4.439, 19.212], [8.369, 3.973, 23.519], [8.622, 5.708, 19.463], [1.824, 5.719, 23.145], [5.928, 3.973, 23.568], [0.349, 9.221, 21.757], [3.933, 0.431, 19.748], [7.073, 5.721, 23.145], [1.824, 2.22, 23.145], [9.143, 8.906, 17.757], [7.073, 2.221, 23.145], [0.678, 3.97, 23.573], [3.119, 3.972, 23.513], [9.967, 5.725, 17.939], [2.033, 3.963, 14.09], [8.32, 2.223, 21.561], [2.959, 9.024, 19.438], [7.265, 10.014, 13.925], [3.12, 7.472, 23.516], [9.736, 7.47, 22.045], [4.487, 3.973, 22.041], [4.714, 6.117, 17.494], [9.566, 3.927, 19.927], [7.106, 7.059, 19.302], [5.41, 5.862, 19.272], [0.348, 5.72, 21.758], [3.879, 9.155, 17.653], [9.364, 10.401, 15.543], [9.663, 7.502, 19.914], [0.348, 2.22, 21.76], [3.462, 2.45, 19.36], [1.628, 4.585, 16.618], [1.646, 3.086, 19.197], [0.68, 7.47, 23.57], [1.825, 9.219, 23.144], [9.736, 3.97, 22.046], [9.079, 2.496, 17.855], [8.369, 7.472, 23.52], [8.37, 0.47, 23.518], [6.333, 8.318, 15.723], [8.022, 9.025, 19.439], [4.488, 0.473, 22.042], [5.264, 0.346, 17.751], [5.598, 9.223, 21.754], [4.454, 4.088, 19.909], [8.32, 5.724, 21.56], [1.311, 7.388, 16.208], [2.545, 2.668, 15.687], [6.176, 1.81, 18.78], [1.139, 9.56, 18.636], [3.833, 8.587, 15.081], [7.82, 9.564, 15.427], [7.05, 0.147, 16.613], [3.694, 1.326, 13.48], [3.817, 1.989, 17.466], [4.404, 7.511, 19.984], [9.918, 5.688, 14.618], [8.785, 7.947, 15.232], [3.368, 10.23, 14.581], [10.133, 0.484, 17.649], [4.661, 0.422, 15.576]]}, "structure_after_r2SCAN": {"cell_angstrom": [10.5, 10.5, 29.0], "elements": "Si Si O O Si O Si O O O O O Si O O O Si O O O O Si O O Si O O O O O Si O O O O O O Si O O Si O O O Si O O O O O O Si O Si O O O Si O Si Si O Si Si Si Si Si O Si O Si O O O O Hf O Hf O O Hf O O Hf Hf Hf O Hf Hf O Hf O O O O O O O O Hf Hf O O O Hf Hf O Hf O O O O O Hf O O Hf Hf O O O Hf O O O O O Hf O O O Hf Hf O O O O Hf Hf Hf O O O O Y O O O Tc O O O O O O Tc Y O", "tags": "11101100101010010100111100111001100011101110011100100000011110100000011022212222111112112111122221212221221222112112221111211121112221221121212111111111111111", "positions_angstrom": [[9.942, 7.27, 11.781], [10.001, 4.425, 11.46], [9.487, 7.512, 10.228], [8.092, 8.083, 7.895], [0.188, 2.764, 9.181], [8.701, 7.317, 12.813], [3.524, 4.917, 7.92], [3.116, 3.634, 6.976], [2.109, 9.389, 10.483], [4.098, 6.416, 5.428], [4.238, 3.033, 11.535], [0.769, 2.7, 5.999], [1.511, 9.616, 11.976], [2.774, 8.664, 6.398], [2.64, 6.227, 7.561], [7.477, 1.366, 9.941], [5.498, 5.743, 6.06], [0.249, 4.125, 10.048], [1.29, 6.825, 5.472], [4.812, 10.078, 5.992], [4.66, 8.502, 10.298], [4.751, 3.558, 10.091], [0.181, 5.812, 11.975], [4.057, 0.459, 10.919], [6.309, 0.128, 6.186], [5.06, 5.32, 7.567], [7.064, 6.17, 14.521], [5.42, 7.974, 12.818], [3.553, 4.457, 9.462], [6.863, 2.955, 7.63], [2.055, 2.389, 6.955], [5.122, 2.237, 9.216], [2.694, 9.507, 13.08], [10.346, 6.828, 7.814], [1.585, 2.335, 8.513], [8.13, 5.674, 8.908], [0.823, 0.564, 12.244], [7.304, 0.568, 11.364], [6.144, 1.329, 12.206], [6.619, 6.899, 6.004], [10.102, 1.499, 11.748], [10.221, 1.563, 10.133], [6.693, 6.876, 10.773], [3.594, 10.123, 8.427], [2.75, 7.057, 6.167], [8.413, 4.776, 11.31], [6.102, 4.41, 10.232], [6.923, 9.507, 11.171], [6.418, 1.572, 5.427], [9.166, 7.465, 5.573], [8.718, 0.757, 12.117], [3.431, 10.082, 6.821], [10.021, 4.987, 6.062], [7.791, 7.989, 6.287], [2.642, 0.963, 6.457], [6.151, 4.342, 5.453], [6.517, 0.387, 7.771], [5.931, 8.21, 11.296], [0.473, 8.417, 12.235], [3.624, 9.715, 9.99], [4.558, 1.522, 12.004], [9.66, 3.036, 7.982], [7.311, 5.45, 10.312], [9.029, 7.041, 8.734], [10.364, 6.546, 6.202], [6.956, 3.012, 5.996], [6.589, 1.735, 8.657], [8.534, 3.008, 5.6], [9.867, 3.431, 6.408], [10.144, 3.036, 12.315], [8.57, 6.788, 14.371], [7.341, 9.453, 5.734], [5.69, 7.737, 23.838], [8.083, 9.486, 21.83], [2.883, 0.736, 23.785], [1.365, 5.741, 15.168], [5.362, 2.487, 22.027], [9.5, 0.733, 22.316], [5.69, 0.738, 23.838], [2.833, 9.488, 21.828], [3.167, 7.619, 17.084], [2.04, 7.514, 18.843], [3.457, 6.488, 15.261], [5.356, 7.195, 14.626], [0.084, 3.941, 18.225], [6.834, 9.486, 23.415], [6.126, 9.908, 19.172], [7.694, 2.728, 19.695], [4.248, 7.737, 22.311], [0.617, 2.296, 17.087], [0.138, 7.889, 18.208], [1.778, 0.466, 15.24], [8.75, 0.723, 19.95], [5.362, 5.986, 22.026], [2.832, 2.488, 21.829], [0.441, 0.734, 23.841], [2.832, 5.99, 21.829], [6.863, 4.698, 19.491], [8.131, 4.238, 23.79], [8.427, 5.971, 19.732], [1.586, 5.984, 23.416], [5.69, 4.238, 23.84], [0.111, 9.486, 22.028], [3.746, 0.68, 20.029], [6.835, 5.986, 23.416], [1.586, 2.485, 23.416], [8.935, 9.129, 17.983], [6.835, 2.486, 23.416], [0.44, 4.235, 23.844], [2.881, 4.237, 23.784], [9.786, 5.972, 18.197], [1.969, 4.119, 14.384], [8.082, 2.488, 21.832], [2.779, 9.286, 19.7], [7.175, 10.158, 14.084], [2.882, 7.737, 23.787], [9.498, 7.734, 22.316], [4.249, 4.238, 22.312], [4.519, 6.358, 17.786], [9.368, 4.195, 20.189], [6.908, 7.321, 19.579], [5.207, 6.114, 19.566], [0.11, 5.985, 22.029], [3.694, 9.443, 17.882], [9.165, 10.645, 15.824], [9.475, 7.757, 20.169], [0.11, 2.485, 22.031], [3.24, 2.697, 19.664], [1.454, 4.774, 16.884], [1.43, 3.323, 19.474], [0.442, 7.735, 23.841], [1.587, 9.484, 23.415], [9.498, 4.234, 22.317], [8.874, 2.754, 18.122], [8.132, 7.737, 23.791], [8.132, 0.735, 23.789], [6.17, 8.428, 15.853], [7.828, 9.266, 19.699], [4.25, 0.738, 22.313], [5.092, 0.61, 18.013], [5.361, 9.488, 22.025], [4.232, 4.343, 20.172], [8.082, 5.989, 21.831], [1.181, 7.6, 16.455], [2.34, 2.801, 16.022], [6.011, 2.074, 18.993], [0.946, 9.801, 18.889], [3.718, 8.887, 15.264], [7.688, 9.74, 15.609], [6.736, 0.268, 16.715], [3.773, 1.303, 13.41], [3.601, 2.192, 17.778], [4.192, 7.778, 20.248], [9.871, 5.914, 14.747], [8.647, 8.148, 15.309], [3.284, 10.456, 14.64], [9.922, 0.714, 17.954], [4.328, 0.817, 15.767]]}, "run_times": ["melt and quench of 2 cells with the learned potential PET-MAD, 64 runs (158 atoms): 2,080 to 5,128 s each on 4 vCPUs (AMD EPYC, Intel Xeon).", "r²SCAN relaxation, 128 runs (158 atoms): 125 to 677 s each on 16 vCPUs (AMD EPYC, Intel Xeon).", "HSE06 single point, 3 runs (158 atoms): 720 to 1,061 s each on 16 vCPUs (AMD EPYC)."]}